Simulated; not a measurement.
{"formula": "MgPd5", "space_group": "C2/m", "property": "electric field gradients and quadrupole couplings", "method": {"name": "r²SCAN", "program": "our DFT code", "known_error": "In our tests on 74 crystals, 83 quadrupole couplings of various elements lay typically 10% from the measured ones, and within 25% four times in five, though small ones can be far off."}, "notes": ["The gradients are for atoms at rest. Vzz is the tensor's principal value of largest size. A coupling is the size of eQVzz/h, for the isotope's tabulated quadrupole moment Q (Stone, IAEA, INDC(NDS)-0833, 2021). A site's number counts its element's sites in the structure's order."], "caution": "Some of these results are doubtful; see the notes after them.", "values": {"sites": {"Mg": {"Vzz_1e21_V_per_m2": -0.14, "asymmetry": 0.0, "Vzz_axis": "at 73° to its shortest bond (to Pd)", "isotope": "25Mg", "quadrupole_coupling_size_MHz": 0.656, "highest_NQR_line_MHz": 0.197}, "Pd1": {"Vzz_1e21_V_per_m2": 2.98, "asymmetry": 0.69, "isotope": "105Pd", "quadrupole_coupling_size_MHz": 47.6, "highest_NQR_line_MHz": 13.3}, "Pd2": {"Vzz_1e21_V_per_m2": 0.88, "asymmetry": 0.81, "isotope": "105Pd", "quadrupole_coupling_size_MHz": 14.0, "highest_NQR_line_MHz": 3.83}, "Pd3": {"Vzz_1e21_V_per_m2": 1.23, "asymmetry": 0.27, "isotope": "105Pd", "quadrupole_coupling_size_MHz": 19.7, "highest_NQR_line_MHz": 5.82}}}, "structure": {"cell": {"a": 4.802, "b": 8.344, "c": 4.802, "beta": 109.91}, "sites": [["Mg", "2a", 0, 0, 0], ["Pd", "2d", 0, 0.5, 0.5], ["Pd", "4g", 0, 0.3344, 0], ["Pd", "4h", 0, 0.1673, 0.5]], "relaxed_in": "r²SCAN", "starting_structure": "a calculated one from the Alexandria database"}, "ground_state": {"method": "r²SCAN", "program": "our DFT code", "energy_above_hull_meV_per_atom": 2, "magnetic_order": "none"}, "notes_on_the_results": {"notes": ["The gradient at Pd1, Pd2 and Pd3 is what is left of large parts that cancel. In our repeats of gradients over 0.3 × 10²¹ V/m² that passed our other checks, our DFT code's and VASP's sizes differed by over a quarter at 3 of 36 sites of Pd and 12 of 55 of Pt.", "At Pd1, Pd2 and Pd3, a coarser mesh of k-points may change the gradient by up to a quarter, or by 0.04 × 10²¹ V/m² where it is small.", "Where the asymmetry is near 1, Vzz's sign and axis say little."]}, "run_times": {"this_property": ["Our DFT code, r²SCAN single point with electric field gradients, 2 runs (6 atoms): 19 s (13×13×13 k-mesh) and 33 s (4,500 k-points) on 16 vCPUs (AMD EPYC)."]}}